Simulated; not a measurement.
{"material": "amorphous Nb₅₆Ti₃₈Zn₆ oxide", "family": "optical oxide films and glasses", "design": {"base": "Nb", "second": "Ti", "second_percent": 38, "third": "Zn", "third_percent": 6, "fourth": null, "fourth_percent": 0}, "nominal_atomic_percent": {"Nb": 17.39, "O": 68.94, "Ti": 11.8, "Zn": 1.86}, "method": "One cell of this glass, which learned potentials quenched from the melt and DFT then relaxed. One cell's values scatter about the glass's. Springs kept the hot anions from pairing. So fast a quench leaves more disorder than a real glass has, and the composition may really crystallise or unmix. VASP then calculated the cells in r²SCAN+rVV10 at one k-point, without spin. A cell counts as relaxed if no force is over 0.15 eV/Å. A learned potential proposes how the ions follow a strain or a field, and directions in which it slides are pinned. That can leave one cell's modulus a fifth too high. The moduli are Voigt's averages, an upper bound. Neighbours are counted within 1.32 times the cation's usual distance to its three nearest anions, and their means are over the cations. The mean bond length averages each kind of bond's median. The formation energy is from the elements' crystals and molecules, whose runs had their own cutoff and k-meshes, with no correction. The electrons' responses are plain r²SCAN's. The spectrum is of independent electrons on a finer mesh, with the empty bands raised by HSE06's shift. Tauc's line is fitted where α is 30,000 to 200,000 per cm, and no gap is given where it ends well below the cells' lowest transitions. The index is at 633 nm, from ε∞ in a finite field, with that spectrum's dispersion.", "check_against_measurements": {"summary": "Against measurements on dense films and bulk glasses of oxides and oxynitrides, this method's mean error, and its root-mean-square error in a change, were: density 1% low and 5% (45 cases); Young's modulus 18% low and 21% (29 cases); index 1% high and 3% (34 cases); dielectric constant κ 3% low and 37% (76 cases); Tauc gap 13% low and 23% (31 cases, and 1 with no value). Over amorphous materials of all sorts, they were 1% high and 2% for 50 bond lengths, and 1% high and 13% for 53 coordination numbers. No formation energy or thermal conductivity was compared.", "properties": {"density": {"bar": "met", "least_change_taken_as_resolved": "12%"}, "Young's modulus": {"bar": "missed, with an error in a change of 21% (23% among films), against a bar of 11% and 64% for predicting no change", "least_change_taken_as_resolved": "26%"}, "refractive index": {"bar": "missed, with an error in a change of 4.1% among films, against a bar of 3.5% and 19% for predicting no change", "least_change_taken_as_resolved": "7%"}, "dielectric constant κ": {"bar": "missed, with an error in a change of 37% (45% among films), against a bar of 15% and 90% for predicting no change", "least_change_taken_as_resolved": "57%"}, "Tauc gap": {"bar": "missed, with an error in a change of 23%, against a bar of 9% and 39% for predicting no change", "least_change_taken_as_resolved": "26%"}, "mean bond length": {"bar": "missed, with an error in a change of 2.7% among films, against a bar of 2% and 22% for predicting no change", "least_change_taken_as_resolved": "4%"}, "mean coordination number": {"bar": "missed, with an error in a change of 13% (15% among films), against a bar of 10% and 69% for predicting no change", "least_change_taken_as_resolved": "17%"}}}, "atoms_in_the_cell": {"Nb": 18, "O": 71, "Ti": 12, "Zn": 2}, "density_g_per_cm3": 4.47, "youngs_modulus_gpa": 84.969, "mean_coordination": 5.75, "mean_bond_length_angstrom": 1.961, "formation_energy_ev_per_atom": -2.945, "static_dielectric_constant": 30.82, "refractive_index": 2.306, "tauc_gap_ev": 4.078, "bulk_modulus_gpa": 68.642, "shear_modulus_gpa": 32.84, "electronic_dielectric_constant": 5.022, "hse06_gap_between_levels_at_gamma_ev": 4.066, "failures": [], "structure_from_the_learned_potential": {"cubic_cell_side_angstrom": 11.136, "positions_angstrom": {"Nb": [[1.927, 3.337, 5.428], [9.365, 1.843, 1.155], [8.76, 4.233, 9.441], [7.361, 7.162, 11.056], [7.66, 4.177, 4.713], [4.337, 7.93, 5.394], [5.852, 2.162, 1.984], [3.372, 0.245, 3.944], [1.626, 1.66, 0.59], [9.491, 7.408, 4.744], [6.704, 10.78, 10.376], [10.047, 10.369, 10.537], [0.987, 3.569, 8.562], [1.734, 0.102, 7.0], [5.064, 7.721, 8.87], [8.998, 7.682, 8.318], [1.401, 8.444, 9.392], [2.967, 4.149, 2.44]], "O": [[0.056, 2.526, 5.037], [10.394, 9.094, 8.76], [9.15, 7.657, 10.386], [4.975, 6.027, 8.078], [3.257, 5.876, 2.159], [3.409, 3.642, 4.249], [8.484, 2.79, 5.791], [1.917, 3.856, 0.791], [0.503, 9.224, 10.962], [10.911, 4.613, 9.825], [0.976, 4.719, 6.544], [10.498, 0.39, 9.27], [10.184, 3.218, 7.959], [10.819, 0.231, 6.622], [7.791, 5.299, 10.711], [1.293, 2.313, 9.851], [6.238, 3.758, 6.352], [2.004, 10.407, 3.182], [10.742, 2.995, 1.884], [4.76, 8.934, 1.94], [8.545, 9.174, 7.013], [10.059, 7.229, 6.635], [5.747, 8.131, 4.246], [9.816, 9.066, 1.502], [8.96, 5.77, 8.333], [1.44, 7.062, 10.966], [4.918, 1.026, 3.084], [10.525, 9.322, 4.188], [3.58, 0.342, 7.522], [1.686, 9.87, 5.789], [6.388, 3.562, 3.532], [5.025, 8.823, 7.069], [9.798, 0.604, 2.948], [1.215, 8.075, 2.314], [11.117, 0.64, 0.605], [4.785, 6.022, 5.37], [6.279, 0.888, 8.635], [0.591, 7.261, 4.912], [10.043, 6.512, 3.209], [9.24, 2.801, 10.727], [5.992, 1.034, 0.441], [0.725, 7.057, 8.414], [7.768, 2.356, 1.887], [8.308, 10.311, 9.368], [4.209, 10.198, 4.982], [8.259, 8.561, 4.001], [8.624, 0.185, 0.401], [8.597, 1.016, 7.324], [7.321, 10.337, 2.638], [2.177, 4.799, 9.332], [1.172, 4.448, 3.628], [7.203, 7.193, 1.741], [1.266, 2.152, 7.177], [4.538, 3.398, 1.525], [3.29, 3.743, 6.78], [3.253, 8.147, 9.319], [2.916, 0.611, 0.205], [7.141, 7.69, 8.808], [8.092, 6.0, 5.087], [10.976, 5.716, 1.129], [2.695, 7.141, 6.573], [2.062, 1.913, 2.532], [2.986, 8.046, 4.133], [2.469, 1.327, 5.238], [6.908, 9.227, 0.196], [1.59, 10.157, 8.509], [6.007, 0.833, 6.23], [7.463, 3.296, 8.628], [5.469, 7.109, 10.6], [5.404, 9.841, 9.296], [9.162, 4.127, 3.583]], "Ti": [[11.127, 7.718, 1.138], [10.691, 4.739, 2.758], [9.106, 10.015, 2.927], [1.167, 8.916, 4.157], [6.379, 8.742, 2.586], [5.228, 10.839, 7.496], [6.997, 2.007, 7.188], [9.451, 10.553, 7.714], [1.03, 6.606, 6.585], [1.16, 5.25, 10.861], [10.123, 2.067, 6.537], [4.771, 4.822, 6.67]], "Zn": [[0.264, 1.578, 3.359], [3.287, 7.814, 2.176]]}}, "structure_relaxed_by_dft": {"cubic_cell_side_angstrom": 10.929, "positions_angstrom": {"Nb": [[1.848, 3.098, 5.256], [9.238, 1.794, 1.287], [8.791, 3.972, 9.293], [7.293, 6.722, 10.791], [7.238, 4.289, 4.832], [4.465, 7.426, 5.037], [5.762, 2.364, 1.843], [3.474, 0.035, 3.463], [1.615, 1.577, 0.571], [9.29, 7.338, 4.804], [6.529, 10.788, 10.014], [9.746, 10.068, 10.413], [1.209, 3.545, 8.345], [1.809, 0.115, 6.834], [5.065, 7.589, 8.778], [8.945, 7.502, 8.192], [1.537, 8.451, 9.308], [2.898, 4.161, 2.466]], "O": [[10.896, 2.389, 4.845], [10.349, 8.814, 8.613], [9.073, 7.523, 10.343], [4.783, 5.93, 7.861], [3.122, 5.911, 2.126], [3.427, 3.667, 4.285], [8.214, 2.877, 5.814], [1.851, 3.751, 0.852], [0.469, 9.097, 10.863], [10.876, 4.672, 9.484], [0.783, 4.546, 6.439], [10.239, 0.298, 9.12], [10.065, 3.089, 7.889], [10.621, 0.131, 6.418], [7.8, 4.954, 10.807], [1.402, 2.242, 9.638], [5.871, 3.554, 6.35], [1.59, 10.408, 3.282], [10.536, 2.922, 2.066], [4.057, 9.535, 2.167], [8.46, 8.836, 6.844], [10.055, 6.921, 6.675], [5.47, 7.875, 3.578], [9.5, 8.994, 1.54], [8.71, 5.612, 8.325], [1.363, 6.974, 10.769], [4.901, 1.223, 3.008], [10.27, 9.191, 4.252], [3.634, 0.358, 7.247], [1.687, 9.483, 5.86], [6.238, 3.628, 3.467], [4.929, 8.387, 6.616], [9.459, 0.59, 2.981], [1.073, 7.981, 2.316], [10.87, 0.585, 0.679], [5.329, 5.673, 5.119], [6.015, 0.902, 8.392], [0.576, 7.049, 4.8], [9.721, 6.568, 3.128], [9.419, 2.708, 10.587], [5.851, 1.285, 0.272], [1.387, 7.186, 7.978], [7.652, 2.582, 1.746], [8.107, 9.879, 9.2], [4.248, 10.238, 4.895], [7.988, 8.515, 4.181], [8.275, 0.245, 0.298], [8.46, 0.945, 7.21], [6.998, 10.217, 2.588], [2.366, 4.717, 9.27], [1.144, 4.361, 3.652], [7.058, 7.42, 1.531], [1.122, 2.009, 6.998], [4.462, 3.604, 1.428], [2.978, 3.568, 6.88], [3.393, 8.251, 9.469], [2.847, 0.436, 0.222], [7.045, 7.434, 8.815], [7.956, 6.029, 5.257], [10.733, 5.558, 1.158], [2.992, 6.143, 5.934], [2.207, 1.868, 2.475], [2.919, 7.988, 4.116], [2.399, 1.234, 5.035], [5.964, 9.404, 0.171], [1.658, 10.175, 8.504], [6.206, 0.637, 5.93], [7.424, 3.084, 8.566], [5.36, 6.726, 10.435], [5.53, 9.546, 8.622], [8.854, 4.223, 3.706]], "Ti": [[10.76, 7.525, 1.177], [10.362, 4.662, 2.852], [8.806, 9.773, 3.037], [1.135, 8.79, 4.183], [5.944, 8.937, 2.059], [5.168, 10.441, 6.91], [6.8, 1.986, 7.019], [9.355, 10.333, 7.556], [1.14, 6.331, 6.353], [1.214, 5.168, 10.697], [9.908, 2.018, 6.413], [4.388, 4.78, 6.513]], "Zn": [[0.401, 1.097, 3.411], [3.041, 7.837, 2.113]]}}, "run_times": ["melt and quench on the learned potential PET-MAD-S 1.6 (with VASP's single points, to correct its pressure), 6 runs (96 to 103 atoms): 4,114 to 8,806 s each on 4 vCPUs (AMD EPYC, Intel Xeon).", "r²SCAN+rVV10 relaxation in VASP, 6 runs (96 to 103 atoms): 718 to 11,424 s each on 16 vCPUs (AMD EPYC, Intel Xeon).", "r²SCAN response to a field in VASP, 4 runs (103 atoms): 2,082 to 3,662 s each on 16 vCPUs (AMD EPYC, Intel Xeon).", "r²SCAN response to a field in VASP (again, by damped steps, as the Born charges had missed their sum rule) (103 atoms): 6,234 s on 16 vCPUs (AMD EPYC).", "r²SCAN+rVV10 force constants in VASP, 4 runs (103 atoms): 1,138 to 2,156 s each on 16 vCPUs (AMD EPYC, Intel Xeon).", "r²SCAN+rVV10 elastic constants in VASP, 6 runs (96 to 103 atoms): 1,794 to 5,217 s each on 16 vCPUs (AMD EPYC, Intel Xeon).", "HSE06 levels in VASP, 4 runs (103 atoms): 381 to 522 s each on 16 vCPUs (AMD EPYC).", "r²SCAN optical spectrum in VASP, 4 runs (103 atoms): 956 to 1,370 s each on 16 vCPUs (AMD EPYC)."]}